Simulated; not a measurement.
{"formula": "CsLu(BH4)4", "space_group": "I4_1/a", "property": "band gap", "method": {"name": "HSE06, without phonons or spin–orbit coupling, but for the values that name the coupling", "program": "dft"}, "notes": ["HSE06's band edges were sought on its k-mesh, at points where the ground state's bands lie at or near their edges, and where its own levels pointed to a narrower gap. So a place that symmetry doesn't fix is usually taken from those bands, and is only rough.", "Coordinates of k are in the reciprocal axes of the conventional cell."], "values": {"band_gap_eV": 7.64, "gap_type": "indirect, but nearly direct", "valence_top_at": "near k = (0.23, 0.17, 0)", "conduction_bottom_at": "zone-boundary point k = (0, 0, 1)", "least_direct_gap_eV": 7.67, "least_direct_gap_at": "zone-boundary point k = (0, 0, 1)", "band_gap_with_spin_orbit_eV": 7.57}, "structure": {"origin_choice": 2, "cell": {"a": 7.432, "c": 18.896}, "sites": [["Cs", "4a", 0, 0.25, 0.125], ["Lu", "4b", 0, 0.25, 0.625], ["B", "16f", 0.107, 0.0008, 0.6949], ["H", "16f", 0.0517, 0.4648, 0.7077], ["H", "16f", 0.11, 0.4436, 0.545], ["H", "16f", 0.1156, 0.4681, 0.3691], ["H", "16f", 0.1285, 0.0867, 0.9796]], "relaxed_in": "r²SCAN", "starting_structure": "a guess, made by putting other elements into another crystal's structure, and relaxing or resizing it with learned potentials"}, "ground_state": {"method": "r²SCAN", "program": "dft", "energy_above_hull_meV_per_atom": 0, "band_gap_eV": 6.73, "magnetic_order": "none"}, "notes_on_the_results": {"notes": ["The gap with spin–orbit coupling is HSE06's, less the 0.07 eV that the coupling takes from the gap in r²SCAN on this structure."], "on_the_method": {"known_error": "In our tests on 19 crystals other than halides to which it gave over 6 eV, HSE06 missed the measured gap, mostly an edge of absorption, by 0.65 eV on average, and was usually too narrow."}}, "run_times": {"this_property": ["HSE06 single point with band energies (44 atoms, 9 k-points, bands at 5 k-points): 23 s on 16 vCPUs (Intel Xeon).", "r²SCAN+SOC single point with band energies (44 atoms, 3×3×3 k-mesh, with a search for the band edges over many further k-points): 26 s on 16 vCPUs (Intel Xeon).", "Together these used 13 vCPU-minutes.", "Of these, the runs added for a study of the band edges with spin–orbit coupling (methods run: r²SCAN+SOC) used 6.9 vCPU-minutes.", "A calculation may also rest on runs that weren't added for it."]}}